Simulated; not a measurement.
{"formula": "SrGa2Sn2", "space_group": "I4/mmm", "property": "relaxed structure and formation energy", "method": {"name": "r²SCAN", "program": "dft", "known_error": "On alloys and other crystals with few anions or none in our tests, it missed measured formation enthalpies by 0.05 eV per atom and volumes by 1.5% on average. Its competing phases and elements may have used any of our builds. Put on one zero, their energies agreed within 0.13 meV per atom in nine of ten, but about one magnetic run in fifty ended in another state."}, "notes": ["A learned potential took the relaxation's first steps, and DFT finished it. No distortion of lower symmetry was looked for, except any that an order of spins or orbitals brings, so the crystal may be unstable against one.", "The values with spin–orbit coupling rest on a further run, with no atom moved. All the others leave it out.", "The hull is built from a list of measured and predicted phases of these elements, in the same method. Most of those were relaxed by a learned potential and then loosely by DFT, which in a few left the potential's cell as it was.", "The states at the Fermi level are averaged over about 0.1 eV.", "The formation energy is relative to fcc Sr (ferromagnetic in r²SCAN, unlike the real metal; the moments lower that metal by about 8 meV per Sr atom), α-Ga and grey Sn.", "Our list of phases has no other structure of this formula, so none was compared.", "r²SCAN puts grey tin, the reference for Sn, about 0.1 eV per atom too far below white tin, the metal (against the real difference in Mehl et al., arXiv:2010.07168). So a metal's formation energy can be about 0.1 eV too high for each Sn atom, as our fit to measured intermetallics also finds, with a wide scatter. That changes its energy above the hull only where elemental Sn is a competing phase."], "values": {"formation_energy_eV_per_atom": -0.308, "energy_above_hull_meV_per_atom": 113, "cohesive_energy_eV_per_atom": 3.11, "band_gap_eV": 0.0, "states_at_fermi_level_per_eV_per_atom": 0.35, "unenhanced_sommerfeld_coefficient_mJ_per_K2_per_mol_of_atoms": 0.82, "density_g_per_cm3": 5.78, "volume_Å3_per_atom": 26.7, "magnetic_order": "none", "formation_energy_with_spin_orbit_eV_per_atom": -0.307, "band_gap_with_spin_orbit_eV": 0.0, "states_at_fermi_level_with_spin_orbit_per_eV_per_atom": 0.35, "dimensions_of_bonding": 3, "is_polar": false, "nearest_neighbours_Å": {"Ga–Sn": 2.79, "Sr–Ga": 3.63}, "neighbours": {"Sr": "8 Ga at 3.63 Å and 10 Sn (2 at 3.76 and 8 at 3.86 Å)", "Ga": "4 Sn at 2.79 Å, 4 Ga at 3.58 Å and 4 Sr at 3.63 Å", "Sn": "4 Ga at 2.79 Å, 1 Sn at 2.88 Å and 5 Sr (1 at 3.76 and 4 at 3.86 Å)"}, "lowest_mixture_of_other_formulas": [{"formula": "SrGa4", "space_group": "I4/mmm", "share_of_atoms": 0.5, "formation_energy_eV_per_atom": -0.479, "structure_is_from": "the Materials Project"}, {"formula": "SrSn2", "space_group": "P6_3mc", "share_of_atoms": 0.3, "formation_energy_eV_per_atom": -0.604, "structure_is_by_analogy": true}, {"formula": "Sn", "share_of_atoms": 0.2}], "energy_above_that_mixture_meV_per_atom": 113}, "structure": {"cell": {"a": 5.067, "c": 10.401}, "sites": [["Sr", "2a", 0, 0, 0], ["Ga", "4d", 0, 0.5, 0.25], ["Sn", "4e", 0, 0, 0.3618]], "relaxed_in": "r²SCAN", "before_relaxation": {"source": "a calculated one from the Alexandria database", "space_group": "I4/mmm", "cell": {"a": 5.11, "c": 10.558}, "sites": [["Sr", "2a", 0, 0, 0], ["Ga", "4d", 0, 0.5, 0.25], ["Sn", "4e", 0, 0, 0.3626]]}}, "notes_on_the_results": {"notes": ["No moments survive from a start with parallel spins."]}, "run_times": {"relaxation_and_ground_state": ["The learned potential PET-MAD, first guess at the structure, which DFT may not use (5 atoms): 15 s on 4 vCPUs (Intel Xeon).", "r²SCAN single point, 4 runs (5 atoms): from 6 s (245 k-points, light settings) to 17 s (800 k-points) on 4 vCPUs (Intel Xeon), summing to 45 s.", "r²SCAN relaxation (5 atoms, 288 k-points, 7 steps): 17 s on 4 vCPUs (Intel Xeon).", "r²SCAN single point with band energies (5 atoms, 400 k-points, bands at 153 k-points): 18 s on 4 vCPUs (Intel Xeon).", "r²SCAN single point with density of states (5 atoms, 147 k-points, 1,176-point k-mesh for the density of states): 15 s on 4 vCPUs (Intel Xeon).", "r²SCAN+SOC single point with density of states (5 atoms, 147 k-points, 1,176-point k-mesh for the density of states): 24 s on 16 vCPUs (Intel Xeon).", "Together these used 14 vCPU-minutes."]}}